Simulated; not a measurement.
{"formula": "Hf4GeAs", "space_group": "P4/mcc", "property": "plasma frequency and Fermi velocity", "method": {"name": "r²SCAN", "program": "The DFT code and BoltzTraP2 26.3.1", "known_error": "In our tests on 28 metals, its plasma frequencies missed the measured ones by 13% in the median and were mostly too high, most of all in the magnets Fe and FeSn, at 1.7 and 2.6 times the measured."}, "notes": ["BoltzTraP2 interpolated the bands from 576 irreducible k-points. The sums over the Fermi surface are at 300 K, without spin–orbit coupling. The plasma frequency is Drude's, unscreened. All electrons are taken to have one mean free path λ, which isn't calculated. Correlations that make electrons heavier are left out."], "structure": {"cell": {"a": 6.53, "c": 5.368}, "sites": [["Hf", "8m", 0.1564, 0.3434, 0], ["Ge", "2a", 0, 0, 0.25], ["As", "2c", 0.5, 0.5, 0.25]], "relaxed_in": "r²SCAN", "starting_structure": "a calculated one from the Alexandria database"}, "values": {"plasma_frequency_eV": 3.84, "rms_fermi_velocity_1e5_m_per_s": 5.66, "resistivity_times_mean_free_path_1e-16_ohm_m2": 20.4, "lowest_plasma_frequency_eV": 2.31, "highest_plasma_frequency_eV": 5.8, "resistivity_times_mean_free_path_along_best_axis_1e-16_ohm_m2": 9.68, "resistivity_times_mean_free_path_along_worst_axis_1e-16_ohm_m2": 45.6}, "ground_state": {"method": "r²SCAN", "program": "dft", "energy_above_hull_meV_per_atom": 19, "magnetic_order": "none"}, "notes_on_the_results": {"notes": ["The plasma frequency is 2.31 eV in the ab plane and 5.80 along c, with a root mean square of 3.84. On their own k-mesh, these sums have 0.34 states per eV and atom at the Fermi level.", "The resistivity times λ is 45.6 × 10⁻¹⁶ Ω m² in the ab plane and 9.68 along c, with a harmonic mean of 20.4."]}, "run_times": {"this_property": ["r²SCAN single point with band energies (12 atoms, 180 k-points, bands at 42 k-points): 38 s on 4 vCPUs (Intel Xeon).", "r²SCAN single point with band energies, 6 runs (12 atoms, 180 k-points): from 14 s (bands at 100 k-points) to 82 s (bands at 320 k-points) on 16 vCPUs, summing to 4.1 min.", "BoltzTraP2, band interpolation and Boltzmann transport, 4 runs (12 atoms): from 4 s (8 bands, 236 irreducible k-points) to 7 s (6 bands, 576 irreducible k-points) on 4 vCPUs (AMD EPYC), summing to 21 s.", "Together these used 70 vCPU-minutes."]}}